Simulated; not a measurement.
{"material": "amorphous B₀.₆Lu₀.₄O₁.₅ on GaN", "family": "amorphous insulators on GaN and silicon carbide", "design": {"channel": "GaN", "host": "B", "guest": "Lu", "share": 0.4, "nitrogen": 0}, "what": "one periodic stack of amorphous B₀.₆Lu₀.₄O₁.₅ and GaN(0001), with two interfaces", "formula": "Ga120Lu20B30H18N120O84", "method": "Quenched from the melt with the learned potential PET-MAD, and partly relaxed in r²SCAN with the channel's inner planes held. The barriers use this stack's line-up, HSE06 edges for the channel, and dielectric-dependent PBE0 edges for the vibrating glass. The channel is two mirrored halves, whose backs are capped with hydrogen and face each other across a gap.", "check_against_measurements": {"summary": "Barriers for holes were compared with 18 photoemission values from three groups, mostly of simple oxides on GaN. A change of insulator within one group's values was 0.63 eV off, against 1.03 eV for predicting no change, but among the metal oxides alone it was hardly better than predicting no change. Barriers for electrons failed the same check (1.6 eV off, no better than no change), and oxynitrides, the interface's own dipole and the other properties are unchecked.", "properties": {"barrier for holes": {"bar": "missed, with an error in a change of 0.63 eV, where 0.5 was allowed and predicting no change gives 1.03", "least_change_taken_as_resolved": "0.65 eV"}}, "failed": {"barrier for electrons": "an error in a change of 1.63 eV, against a bar of 0.50 and 1.60 for predicting no change"}}, "known_limit": "Against 12 measured cases on GaN and SiC, ten of this method's conduction edges were within about 0.8 eV, as often high as low. MgO's was about 3 eV too low, and that of an oxide of Al and Ti 1.5 eV too high. So a change in the barrier for electrons between insulators was no better than predicting none.", "caveats": ["By our own rule, a cell is partly crystallised if its cations' strongest Bragg peak is over half a perfect crystal's. Glassy ones have 0.15 to 0.4 of it, and some lie between.", "The hybrid's gaps of these glasses can miss those of real films by about 2 eV either way. Silica's is 9.9 eV against a measured 8.9 (Afanas'ev and Stesmans, 2000), and MgO's barriers on GaN are 2.3 eV for holes and 0.1 for electrons, against a measured 1.2 and 2.8 (Supardan and colleagues, 2019)."], "quench_ps": 14.1, "partly_crystallised": false, "strongest_bragg_peak_of_the_cations": 0.139, "barriers_ev": {"electrons": 2.69, "holes": 1.798}, "r2scan_gap_at_one_k_point_ev": 2.156, "largest_force_left_ev_angstrom": 0.433, "structure_from_learned_potential": {"lattice_angstrom": [[9.567, 5.524, 0.0], [-9.567, 5.524, 0.0], [0.0, 0.0, 46.099]], "sites_fractional": [["Ga", 0.9925, 0.4975, 0.6059], ["Ga", 0.1692, 0.8311, 0.6102], ["Ga", 0.9996, 0.996, 0.6096], ["Ga", 0.1532, 0.3238, 0.6086], ["Ga", 0.3265, 0.6606, 0.6102], ["Ga", 0.3334, 0.1679, 0.6053], ["Ga", 0.4967, 0.4993, 0.6048], ["Ga", 0.6608, 0.8291, 0.6108], ["Ga", 0.4999, 0.0003, 0.6061], ["Ga", 0.6603, 0.3344, 0.6095], ["Ga", 0.8374, 0.6722, 0.609], ["Ga", 0.8242, 0.1625, 0.6068], ["N", 0.1647, 0.6639, 0.5946], ["N", 0.3315, 0.9983, 0.5947], ["N", 0.1619, 0.1625, 0.5945], ["N", 0.3239, 0.4938, 0.5954], ["N", 0.4944, 0.8279, 0.5955], ["N", 0.4988, 0.3338, 0.5923], ["N", 0.6675, 0.6685, 0.5952], ["N", 0.8302, 0.9958, 0.5965], ["N", 0.6626, 0.17, 0.5936], ["N", 0.8246, 0.5007, 0.5947], ["N", 0.005, 0.8344, 0.5944], ["N", 0.9916, 0.3284, 0.5937], ["Ga", 0.1671, 0.667, 0.5524], ["Ga", 0.3323, 0.999, 0.5521], ["Ga", 0.1654, 0.1659, 0.5521], ["Ga", 0.3312, 0.4993, 0.5524], ["Ga", 0.4993, 0.8317, 0.5527], ["Ga", 0.5008, 0.3333, 0.5511], ["Ga", 0.6681, 0.6679, 0.5524], ["Ga", 0.8332, 0.9989, 0.553], ["Ga", 0.6664, 0.1681, 0.5517], ["Ga", 0.8312, 0.5, 0.5523], ["Ga", 0.0013, 0.8336, 0.5525], ["Ga", 0.9992, 0.3327, 0.5517], ["N", 0.0, 0.5, 0.5384], ["N", 0.1667, 0.8333, 0.5384], ["N", 0.0, 0.0, 0.5384], ["N", 0.1667, 0.3333, 0.5384], ["N", 0.3333, 0.6667, 0.5384], ["N", 0.3333, 0.1667, 0.5384], ["N", 0.5, 0.5, 0.5384], ["N", 0.6667, 0.8333, 0.5384], ["N", 0.5, 0.0, 0.5384], ["N", 0.6667, 0.3333, 0.5384], ["N", 0.8333, 0.6667, 0.5384], ["N", 0.8333, 0.1667, 0.5384], ["Ga", 0.0, 0.5, 0.496], ["Ga", 0.1667, 0.8333, 0.496], ["Ga", 0.0, 0.0, 0.496], ["Ga", 0.1667, 0.3333, 0.496], ["Ga", 0.3333, 0.6667, 0.496], ["Ga", 0.3333, 0.1667, 0.496], ["Ga", 0.5, 0.5, 0.496], ["Ga", 0.6667, 0.8333, 0.496], ["Ga", 0.5, 0.0, 0.496], ["Ga", 0.6667, 0.3333, 0.496], ["Ga", 0.8333, 0.6667, 0.496], ["Ga", 0.8333, 0.1667, 0.496], ["N", 0.1667, 0.6667, 0.4821], ["N", 0.3333, 1.0, 0.4821], ["N", 0.1667, 0.1667, 0.4821], ["N", 0.3333, 0.5, 0.4821], ["N", 0.5, 0.8333, 0.4821], ["N", 0.5, 0.3333, 0.4821], ["N", 0.6667, 0.6667, 0.4821], ["N", 0.8333, 1.0, 0.4821], ["N", 0.6667, 0.1667, 0.4821], ["N", 0.8333, 0.5, 0.4821], ["N", 0.0, 0.8333, 0.4821], ["N", 1.0, 0.3333, 0.4821], ["Ga", 0.1667, 0.6667, 0.4396], ["Ga", 0.3333, 1.0, 0.4396], ["Ga", 0.1667, 0.1667, 0.4396], ["Ga", 0.3333, 0.5, 0.4396], ["Ga", 0.5, 0.8333, 0.4396], ["Ga", 0.5, 0.3333, 0.4396], ["Ga", 0.6667, 0.6667, 0.4396], ["Ga", 0.8333, 1.0, 0.4396], ["Ga", 0.6667, 0.1667, 0.4396], ["Ga", 0.8333, 0.5, 0.4396], ["Ga", 0.0, 0.8333, 0.4396], ["Ga", 1.0, 0.3333, 0.4396], ["N", 0.0, 0.5, 0.4257], ["N", 0.1667, 0.8333, 0.4257], ["N", 0.0, 0.0, 0.4257], ["N", 0.1667, 0.3333, 0.4257], ["N", 0.3333, 0.6667, 0.4257], ["N", 0.3333, 0.1667, 0.4257], ["N", 0.5, 0.5, 0.4257], ["N", 0.6667, 0.8333, 0.4257], ["N", 0.5, 0.0, 0.4257], ["N", 0.6667, 0.3333, 0.4257], ["N", 0.8333, 0.6667, 0.4257], ["N", 0.8333, 0.1667, 0.4257], ["Ga", 0.0, 0.5, 0.3833], ["Ga", 0.1667, 0.8333, 0.3833], ["Ga", 0.0, 0.0, 0.3833], ["Ga", 0.1667, 0.3333, 0.3833], ["Ga", 0.3333, 0.6667, 0.3833], ["Ga", 0.3333, 0.1667, 0.3833], ["Ga", 0.5, 0.5, 0.3833], ["Ga", 0.6667, 0.8333, 0.3833], ["Ga", 0.5, 0.0, 0.3833], ["Ga", 0.6667, 0.3333, 0.3833], ["Ga", 0.8333, 0.6667, 0.3833], ["Ga", 0.8333, 0.1667, 0.3833], ["N", 0.1667, 0.6667, 0.3694], ["N", 0.3333, 1.0, 0.3694], ["N", 0.1667, 0.1667, 0.3694], ["N", 0.3333, 0.5, 0.3694], ["N", 0.5, 0.8333, 0.3694], ["N", 0.5, 0.3333, 0.3694], ["N", 0.6667, 0.6667, 0.3694], ["N", 0.8333, 1.0, 0.3694], ["N", 0.6667, 0.1667, 0.3694], ["N", 0.8333, 0.5, 0.3694], ["N", 0.0, 0.8333, 0.3694], ["N", 1.0, 0.3333, 0.3694], ["H", 0.3333, 1.0, 0.3473], ["H", 0.1667, 0.1667, 0.3473], ["H", 0.3333, 0.5, 0.3473], ["H", 0.5, 0.8333, 0.3473], ["H", 0.6667, 0.6667, 0.3473], ["H", 0.6667, 0.1667, 0.3473], ["H", 0.8333, 0.5, 0.3473], ["H", 0.0, 0.8333, 0.3473], ["H", 1.0, 0.3333, 0.3473], ["Ga", 0.0001, 0.5006, 0.9986], ["Ga", 0.1676, 0.8318, 0.9984], ["Ga", 0.9963, 0.9954, 0.9996], ["Ga", 0.169, 0.3318, 0.0026], ["Ga", 0.3324, 0.6605, 0.0003], ["Ga", 0.3359, 0.1662, 0.0004], ["Ga", 0.5059, 0.499, 0.0012], ["Ga", 0.6662, 0.832, 0.0002], ["Ga", 0.5039, 0.9987, 0.0021], ["Ga", 0.6754, 0.339, 0.9986], ["Ga", 0.8318, 0.6676, 0.0004], ["Ga", 0.8331, 0.1648, 0.9998], ["N", 0.167, 0.6645, 0.0131], ["N", 0.3361, 0.0005, 0.0133], ["N", 0.1656, 0.1632, 0.0133], ["N", 0.3365, 0.4955, 0.0145], ["N", 0.4974, 0.8266, 0.0143], ["N", 0.5054, 0.3314, 0.0137], ["N", 0.6651, 0.6651, 0.015], ["N", 0.8325, 0.999, 0.0141], ["N", 0.6715, 0.1723, 0.014], ["N", 0.8372, 0.5039, 0.0139], ["N", 0.0008, 0.8319, 0.0136], ["N", 0.0034, 0.3349, 0.013], ["Ga", 0.1663, 0.6664, 0.0557], ["Ga", 0.3334, 0.9997, 0.0562], ["Ga", 0.1662, 0.1656, 0.0564], ["Ga", 0.3344, 0.5, 0.0569], ["Ga", 0.4998, 0.8318, 0.0565], ["Ga", 0.5015, 0.3331, 0.0562], ["Ga", 0.6666, 0.6666, 0.0568], ["Ga", 0.8333, 0.9998, 0.0562], ["Ga", 0.6679, 0.1685, 0.0563], ["Ga", 0.8338, 0.5006, 0.0561], ["Ga", 0.0002, 0.8328, 0.0559], ["Ga", 0.0, 0.3341, 0.0561], ["N", 0.0, 0.5, 0.0702], ["N", 0.1667, 0.8333, 0.0702], ["N", 0.0, 0.0, 0.0702], ["N", 0.1667, 0.3333, 0.0702], ["N", 0.3333, 0.6667, 0.0702], ["N", 0.3333, 0.1667, 0.0702], ["N", 0.5, 0.5, 0.0702], ["N", 0.6667, 0.8333, 0.0702], ["N", 0.5, 0.0, 0.0702], ["N", 0.6667, 0.3333, 0.0702], ["N", 0.8333, 0.6667, 0.0702], ["N", 0.8333, 0.1667, 0.0702], ["Ga", 0.0, 0.5, 0.1127], ["Ga", 0.1667, 0.8333, 0.1127], ["Ga", 0.0, 0.0, 0.1127], ["Ga", 0.1667, 0.3333, 0.1127], ["Ga", 0.3333, 0.6667, 0.1127], ["Ga", 0.3333, 0.1667, 0.1127], ["Ga", 0.5, 0.5, 0.1127], ["Ga", 0.6667, 0.8333, 0.1127], ["Ga", 0.5, 0.0, 0.1127], ["Ga", 0.6667, 0.3333, 0.1127], ["Ga", 0.8333, 0.6667, 0.1127], ["Ga", 0.8333, 0.1667, 0.1127], ["N", 0.1667, 0.6667, 0.1266], ["N", 0.3333, 1.0, 0.1266], ["N", 0.1667, 0.1667, 0.1266], ["N", 0.3333, 0.5, 0.1266], ["N", 0.5, 0.8333, 0.1266], ["N", 0.5, 0.3333, 0.1266], ["N", 0.6667, 0.6667, 0.1266], ["N", 0.8333, 1.0, 0.1266], ["N", 0.6667, 0.1667, 0.1266], ["N", 0.8333, 0.5, 0.1266], ["N", 0.0, 0.8333, 0.1266], ["N", 1.0, 0.3333, 0.1266], ["Ga", 0.1667, 0.6667, 0.169], ["Ga", 0.3333, 1.0, 0.169], ["Ga", 0.1667, 0.1667, 0.169], ["Ga", 0.3333, 0.5, 0.169], ["Ga", 0.5, 0.8333, 0.169], ["Ga", 0.5, 0.3333, 0.169], ["Ga", 0.6667, 0.6667, 0.169], ["Ga", 0.8333, 1.0, 0.169], ["Ga", 0.6667, 0.1667, 0.169], ["Ga", 0.8333, 0.5, 0.169], ["Ga", 0.0, 0.8333, 0.169], ["Ga", 1.0, 0.3333, 0.169], ["N", 0.0, 0.5, 0.1829], ["N", 0.1667, 0.8333, 0.1829], ["N", 0.0, 0.0, 0.1829], ["N", 0.1667, 0.3333, 0.1829], ["N", 0.3333, 0.6667, 0.1829], ["N", 0.3333, 0.1667, 0.1829], ["N", 0.5, 0.5, 0.1829], ["N", 0.6667, 0.8333, 0.1829], ["N", 0.5, 0.0, 0.1829], ["N", 0.6667, 0.3333, 0.1829], ["N", 0.8333, 0.6667, 0.1829], ["N", 0.8333, 0.1667, 0.1829], ["Ga", 0.0, 0.5, 0.2254], ["Ga", 0.1667, 0.8333, 0.2254], ["Ga", 0.0, 0.0, 0.2254], ["Ga", 0.1667, 0.3333, 0.2254], ["Ga", 0.3333, 0.6667, 0.2254], ["Ga", 0.3333, 0.1667, 0.2254], ["Ga", 0.5, 0.5, 0.2254], ["Ga", 0.6667, 0.8333, 0.2254], ["Ga", 0.5, 0.0, 0.2254], ["Ga", 0.6667, 0.3333, 0.2254], ["Ga", 0.8333, 0.6667, 0.2254], ["Ga", 0.8333, 0.1667, 0.2254], ["N", 0.1667, 0.6667, 0.2392], ["N", 0.3333, 1.0, 0.2392], ["N", 0.1667, 0.1667, 0.2392], ["N", 0.3333, 0.5, 0.2392], ["N", 0.5, 0.8333, 0.2392], ["N", 0.5, 0.3333, 0.2392], ["N", 0.6667, 0.6667, 0.2392], ["N", 0.8333, 1.0, 0.2392], ["N", 0.6667, 0.1667, 0.2392], ["N", 0.8333, 0.5, 0.2392], ["N", 0.0, 0.8333, 0.2392], ["N", 1.0, 0.3333, 0.2392], ["H", 0.3333, 1.0, 0.2614], ["H", 0.1667, 0.1667, 0.2614], ["H", 0.3333, 0.5, 0.2614], ["H", 0.5, 0.8333, 0.2614], ["H", 0.6667, 0.6667, 0.2614], ["H", 0.6667, 0.1667, 0.2614], ["H", 0.8333, 0.5, 0.2614], ["H", 0.0, 0.8333, 0.2614], ["H", 1.0, 0.3333, 0.2614], ["Lu", 0.3691, 0.8961, 0.6803], ["O", 0.2147, 0.4876, 0.9175], ["Lu", 0.6765, 0.2762, 0.7793], ["O", 0.1413, 0.5154, 0.6849], ["Lu", 0.5827, 0.1057, 0.8841], ["B", 0.9677, 0.847, 0.6629], ["O", 0.6626, 0.4932, 0.7264], ["O", 0.7771, 0.1551, 0.6467], ["O", 0.8648, 0.8262, 0.8346], ["O", 0.5325, 0.8353, 0.6925], ["O", 0.8524, 0.9435, 0.7161], ["O", 0.8783, 0.1777, 0.9615], ["O", 0.4778, 0.5054, 0.7792], ["Lu", 0.4149, 0.9478, 0.8183], ["O", 0.8921, 0.7188, 0.6483], ["O", 0.5692, 0.688, 0.8329], ["B", 0.0501, 0.1335, 0.786], ["O", 0.3164, 0.0556, 0.7976], ["O", 0.6151, 0.8426, 0.7605], ["B", 0.7572, 0.5491, 0.8551], ["O", 0.7067, 0.0851, 0.9232], ["B", 0.8341, 0.1111, 0.9363], ["O", 0.1036, 0.8583, 0.7785], ["B", 0.2285, 0.9803, 0.7757], ["O", 0.255, 0.0218, 0.7464], ["Lu", 0.7118, 0.8942, 0.846], ["O", 0.5504, 0.6302, 0.6845], ["O", 0.3136, 0.4527, 0.6772], ["Lu", 0.6341, 0.4866, 0.9207], ["O", 0.577, 0.2868, 0.8985], ["O", 0.9938, 0.9743, 0.9603], ["O", 0.1881, 0.8469, 0.96], ["Lu", 0.0522, 0.5233, 0.8988], ["O", 0.424, 0.9114, 0.8651], ["O", 0.0868, 0.5126, 0.8519], ["O", 0.172, 0.6156, 0.7542], ["O", 0.7359, 0.7305, 0.9185], ["O", 0.6892, 0.8173, 0.9613], ["O", 0.5245, 0.0163, 0.6463], ["O", 0.9412, 0.0559, 0.8499], ["O", 0.8455, 0.4238, 0.6953], ["O", 0.6485, 0.8195, 0.6502], ["O", 0.6527, 0.5262, 0.8701], ["B", 0.58, 0.0325, 0.9396], ["B", 0.626, 0.7371, 0.9023], ["O", 0.2042, 0.7821, 0.893], ["O", 0.8197, 0.3727, 0.7453], ["B", 0.9726, 0.957, 0.8418], ["O", 0.2075, 0.3092, 0.86], ["O", 0.0925, 0.271, 0.6469], ["B", 0.2783, 0.8319, 0.8678], ["O", 0.1025, 0.9751, 0.8382], ["Lu", 0.6109, 0.301, 0.7028], ["B", 0.744, 0.7458, 0.9488], ["Lu", 0.9516, 0.3208, 0.6721], ["O", 0.2412, 0.3613, 0.9555], ["B", 0.8837, 0.4603, 0.7239], ["Lu", 0.2469, 0.9533, 0.9239], ["O", 0.1169, 0.6071, 0.8041], ["B", 0.5738, 0.7589, 0.6747], ["O", 0.9086, 0.1732, 0.7073], ["B", 0.2628, 0.5018, 0.9448], ["O", 0.8508, 0.4922, 0.9168], ["O", 0.972, 0.4873, 0.9585], ["O", 0.2986, 0.5792, 0.8265], ["O", 0.9859, 0.0374, 0.7682], ["B", 0.1354, 0.6636, 0.7306], ["B", 0.8468, 0.452, 0.9454], ["Lu", 0.2748, 0.1873, 0.8349], ["B", 0.4857, 0.3327, 0.6538], ["O", 0.9623, 0.4827, 0.6443], ["O", 0.6572, 0.071, 0.7638], ["B", 0.2102, 0.6729, 0.7812], ["O", 0.3769, 0.0797, 0.7016], ["O", 0.4695, 0.0207, 0.9241], ["Lu", 0.4773, 0.6801, 0.7934], ["B", 0.4624, 0.4968, 0.6742], ["O", 0.215, 0.7633, 0.7116], ["B", 0.6495, 0.0971, 0.6605], ["O", 0.3388, 0.7826, 0.7859], ["O", 0.2144, 0.8114, 0.8413], ["O", 0.0904, 0.1106, 0.7114], ["O", 0.8298, 0.2667, 0.8123], ["O", 0.3096, 0.6129, 0.9615], ["Lu", 0.0288, 0.6472, 0.6753], ["B", 0.6298, 0.9506, 0.7773], ["Lu", 0.0204, 0.7618, 0.8209], ["O", 0.1171, 0.0521, 0.9155], ["Lu", 0.688, 0.9877, 0.7218], ["O", 0.867, 0.571, 0.8424], ["O", 0.3259, 0.6482, 0.651], ["B", 0.7208, 0.1839, 0.8297], ["O", 0.1979, 0.8193, 0.6496], ["O", 0.3927, 0.3345, 0.9015], ["O", 0.7143, 0.3789, 0.9583], ["O", 0.4879, 0.4564, 0.9597], ["O", 0.6432, 0.1196, 0.6897], ["O", 0.6363, 0.4288, 0.7928], ["Lu", 0.0045, 0.8933, 0.7353], ["B", 0.7313, 0.5993, 0.7419], ["Lu", 0.2084, 0.2102, 0.6742], ["O", 0.4615, 0.3624, 0.685], ["O", 0.3565, 0.2073, 0.6447], ["O", 0.4451, 0.3839, 0.8239], ["O", 0.3714, 0.1385, 0.8728], ["O", 0.9848, 0.311, 0.89], ["O", 0.4968, 0.4673, 0.644], ["B", 0.1732, 0.5716, 0.8288], ["O", 0.5048, 0.1921, 0.7435], ["B", 0.3593, 0.3375, 0.9568], ["O", 0.9911, 0.6025, 0.7252], ["Lu", 0.1463, 0.2671, 0.9038], ["Lu", 0.9942, 0.2756, 0.8454], ["B", 0.5224, 0.441, 0.7978], ["Lu", 0.4299, 0.5164, 0.8584], ["B", 0.954, 0.0808, 0.7112], ["O", 0.578, 0.9983, 0.967], ["O", 0.7433, 0.1239, 0.854], ["O", 0.9229, 0.0759, 0.9215], ["O", 0.117, 0.2264, 0.8049], ["B", 0.0087, 0.0269, 0.9338], ["O", 0.0193, 0.9775, 0.6502], ["O", 0.7892, 0.6619, 0.961], ["B", 0.3815, 0.0996, 0.7311], ["O", 0.653, 0.8542, 0.8886], ["O", 0.588, 0.1613, 0.8247], ["O", 0.5097, 0.6104, 0.9008], ["B", 0.4429, 0.2526, 0.8907], ["O", 0.3343, 0.2053, 0.9603], ["O", 0.609, 0.3237, 0.6498], ["O", 0.8187, 0.713, 0.7537], ["O", 0.0025, 0.8294, 0.6905], ["B", 0.2587, 0.5407, 0.6708], ["O", 0.6025, 0.9269, 0.807]]}, "structure_after_r2scan": {"lattice_angstrom": [[9.567, 5.524, 0.0], [-9.567, 5.524, 0.0], [0.0, 0.0, 46.099]], "sites_fractional": [["Ga", 0.9951, 0.5002, 0.6067], ["Ga", 0.1733, 0.8342, 0.6106], ["Ga", 0.0024, 0.9986, 0.61], ["Ga", 0.1567, 0.327, 0.6091], ["Ga", 0.3298, 0.6636, 0.6104], ["Ga", 0.3361, 0.1709, 0.6059], ["Ga", 0.4996, 0.5022, 0.6048], ["Ga", 0.6636, 0.8319, 0.6109], ["Ga", 0.5032, 0.0032, 0.6062], ["Ga", 0.6636, 0.3376, 0.6096], ["Ga", 0.8407, 0.6752, 0.6097], ["Ga", 0.8272, 0.1655, 0.6072], ["N", 0.1672, 0.6663, 0.5949], ["N", 0.3349, 0.0018, 0.5949], ["N", 0.1646, 0.1652, 0.5948], ["N", 0.3268, 0.4965, 0.5953], ["N", 0.4973, 0.8307, 0.5955], ["N", 0.5013, 0.3362, 0.5925], ["N", 0.6707, 0.6713, 0.5954], ["N", 0.8329, 0.9988, 0.5966], ["N", 0.6659, 0.173, 0.5936], ["N", 0.8278, 0.5038, 0.5949], ["N", 0.008, 0.8371, 0.5947], ["N", 0.9945, 0.3312, 0.5941], ["Ga", 0.1673, 0.6673, 0.5527], ["Ga", 0.3326, 0.9994, 0.5523], ["Ga", 0.1657, 0.1662, 0.5524], ["Ga", 0.3313, 0.4995, 0.5525], ["Ga", 0.4995, 0.832, 0.5528], ["Ga", 0.501, 0.3334, 0.5512], ["Ga", 0.6687, 0.6683, 0.5526], ["Ga", 0.8335, 0.9993, 0.5532], ["Ga", 0.6668, 0.1685, 0.5518], ["Ga", 0.8316, 0.5005, 0.5526], ["Ga", 0.0016, 0.8339, 0.5527], ["Ga", 0.9995, 0.3331, 0.5521], ["N", 0.0, 0.5, 0.5384], ["N", 0.1667, 0.8333, 0.5384], ["N", 0.0, 0.0, 0.5384], ["N", 0.1667, 0.3333, 0.5384], ["N", 0.3333, 0.6667, 0.5384], ["N", 0.3333, 0.1667, 0.5384], ["N", 0.5, 0.5, 0.5384], ["N", 0.6667, 0.8333, 0.5384], ["N", 0.5, 0.0, 0.5384], ["N", 0.6667, 0.3333, 0.5384], ["N", 0.8333, 0.6667, 0.5384], ["N", 0.8333, 0.1667, 0.5384], ["Ga", 0.0, 0.5, 0.496], ["Ga", 0.1667, 0.8333, 0.496], ["Ga", 0.0, 0.0, 0.496], ["Ga", 0.1667, 0.3333, 0.496], ["Ga", 0.3333, 0.6667, 0.496], ["Ga", 0.3333, 0.1667, 0.496], ["Ga", 0.5, 0.5, 0.496], ["Ga", 0.6667, 0.8333, 0.496], ["Ga", 0.5, 0.0, 0.496], ["Ga", 0.6667, 0.3333, 0.496], ["Ga", 0.8333, 0.6667, 0.496], ["Ga", 0.8333, 0.1667, 0.496], ["N", 0.1667, 0.6667, 0.4821], ["N", 0.3333, 1.0, 0.4821], ["N", 0.1667, 0.1667, 0.4821], ["N", 0.3333, 0.5, 0.4821], ["N", 0.5, 0.8333, 0.4821], ["N", 0.5, 0.3333, 0.4821], ["N", 0.6667, 0.6667, 0.4821], ["N", 0.8333, 1.0, 0.4821], ["N", 0.6667, 0.1667, 0.4821], ["N", 0.8333, 0.5, 0.4821], ["N", 0.0, 0.8333, 0.4821], ["N", 1.0, 0.3333, 0.4821], ["Ga", 0.1667, 0.6667, 0.4396], ["Ga", 0.3333, 1.0, 0.4396], ["Ga", 0.1667, 0.1667, 0.4396], ["Ga", 0.3333, 0.5, 0.4396], ["Ga", 0.5, 0.8333, 0.4396], ["Ga", 0.5, 0.3333, 0.4396], ["Ga", 0.6667, 0.6667, 0.4396], ["Ga", 0.8333, 1.0, 0.4396], ["Ga", 0.6667, 0.1667, 0.4396], ["Ga", 0.8333, 0.5, 0.4396], ["Ga", 0.0, 0.8333, 0.4396], ["Ga", 1.0, 0.3333, 0.4396], ["N", 0.0, 0.5, 0.4257], ["N", 0.1667, 0.8333, 0.4257], ["N", 0.0, 0.0, 0.4257], ["N", 0.1667, 0.3333, 0.4257], ["N", 0.3333, 0.6667, 0.4257], ["N", 0.3333, 0.1667, 0.4257], ["N", 0.5, 0.5, 0.4257], ["N", 0.6667, 0.8333, 0.4257], ["N", 0.5, 0.0, 0.4257], ["N", 0.6667, 0.3333, 0.4257], ["N", 0.8333, 0.6667, 0.4257], ["N", 0.8333, 0.1667, 0.4257], ["Ga", 0.0, 0.5, 0.3833], ["Ga", 0.1667, 0.8333, 0.3833], ["Ga", 0.0, 0.0, 0.3833], ["Ga", 0.1667, 0.3333, 0.3833], ["Ga", 0.3333, 0.6667, 0.3833], ["Ga", 0.3333, 0.1667, 0.3833], ["Ga", 0.5, 0.5, 0.3833], ["Ga", 0.6667, 0.8333, 0.3833], ["Ga", 0.5, 0.0, 0.3833], ["Ga", 0.6667, 0.3333, 0.3833], ["Ga", 0.8333, 0.6667, 0.3833], ["Ga", 0.8333, 0.1667, 0.3833], ["N", 0.1667, 0.6667, 0.3694], ["N", 0.3333, 1.0, 0.3694], ["N", 0.1667, 0.1667, 0.3694], ["N", 0.3333, 0.5, 0.3694], ["N", 0.5, 0.8333, 0.3694], ["N", 0.5, 0.3333, 0.3694], ["N", 0.6667, 0.6667, 0.3694], ["N", 0.8333, 1.0, 0.3694], ["N", 0.6667, 0.1667, 0.3694], ["N", 0.8333, 0.5, 0.3694], ["N", 0.0, 0.8333, 0.3694], ["N", 1.0, 0.3333, 0.3694], ["H", 0.3333, 1.0, 0.3473], ["H", 0.1667, 0.1667, 0.3473], ["H", 0.3333, 0.5, 0.3473], ["H", 0.5, 0.8333, 0.3473], ["H", 0.6667, 0.6667, 0.3473], ["H", 0.6667, 0.1667, 0.3473], ["H", 0.8333, 0.5, 0.3473], ["H", 0.0, 0.8333, 0.3473], ["H", 1.0, 0.3333, 0.3473], ["Ga", 0.001, 0.5009, 0.9995], ["Ga", 0.1658, 0.8319, 0.9986], ["Ga", 0.9957, 0.9962, 0.9997], ["Ga", 0.1716, 0.3327, 0.0006], ["Ga", 0.333, 0.6613, 0.0004], ["Ga", 0.3347, 0.1663, 0.9996], ["Ga", 0.5018, 0.4948, 0.9996], ["Ga", 0.6644, 0.8318, 0.001], ["Ga", 0.5018, 0.9988, 0.0022], ["Ga", 0.6751, 0.3391, 0.9992], ["Ga", 0.8298, 0.6679, 0.0007], ["Ga", 0.8332, 0.1655, 0.0001], ["N", 0.1678, 0.6656, 0.0134], ["N", 0.3344, 0.0007, 0.0134], ["N", 0.1648, 0.1637, 0.0131], ["N", 0.3364, 0.4954, 0.0144], ["N", 0.4968, 0.828, 0.0146], ["N", 0.5045, 0.3304, 0.0137], ["N", 0.6615, 0.6622, 0.0148], ["N", 0.8317, 0.9994, 0.0144], ["N", 0.6707, 0.1716, 0.0141], ["N", 0.8372, 0.5049, 0.0143], ["N", 0.9989, 0.8323, 0.0138], ["N", 0.005, 0.3345, 0.0129], ["Ga", 0.1666, 0.6668, 0.0557], ["Ga", 0.3332, 0.0001, 0.056], ["Ga", 0.1661, 0.1661, 0.056], ["Ga", 0.3343, 0.4996, 0.0565], ["Ga", 0.4995, 0.8319, 0.0566], ["Ga", 0.5011, 0.3331, 0.0559], ["Ga", 0.6657, 0.6658, 0.0565], ["Ga", 0.8332, 1.0, 0.0563], ["Ga", 0.6678, 0.1684, 0.0562], ["Ga", 0.8338, 0.5008, 0.0563], ["Ga", 0.9999, 0.833, 0.0559], ["Ga", 0.0009, 0.3339, 0.0559], ["N", 0.0, 0.5, 0.0702], ["N", 0.1667, 0.8333, 0.0702], ["N", 0.0, 0.0, 0.0702], ["N", 0.1667, 0.3333, 0.0702], ["N", 0.3333, 0.6667, 0.0702], ["N", 0.3333, 0.1667, 0.0702], ["N", 0.5, 0.5, 0.0702], ["N", 0.6667, 0.8333, 0.0702], ["N", 0.5, 0.0, 0.0702], ["N", 0.6667, 0.3333, 0.0702], ["N", 0.8333, 0.6667, 0.0702], ["N", 0.8333, 0.1667, 0.0702], ["Ga", 0.0, 0.5, 0.1127], ["Ga", 0.1667, 0.8333, 0.1127], ["Ga", 0.0, 0.0, 0.1127], ["Ga", 0.1667, 0.3333, 0.1127], ["Ga", 0.3333, 0.6667, 0.1127], ["Ga", 0.3333, 0.1667, 0.1127], ["Ga", 0.5, 0.5, 0.1127], ["Ga", 0.6667, 0.8333, 0.1127], ["Ga", 0.5, 0.0, 0.1127], ["Ga", 0.6667, 0.3333, 0.1127], ["Ga", 0.8333, 0.6667, 0.1127], ["Ga", 0.8333, 0.1667, 0.1127], ["N", 0.1667, 0.6667, 0.1266], ["N", 0.3333, 1.0, 0.1266], ["N", 0.1667, 0.1667, 0.1266], ["N", 0.3333, 0.5, 0.1266], ["N", 0.5, 0.8333, 0.1266], ["N", 0.5, 0.3333, 0.1266], ["N", 0.6667, 0.6667, 0.1266], ["N", 0.8333, 1.0, 0.1266], ["N", 0.6667, 0.1667, 0.1266], ["N", 0.8333, 0.5, 0.1266], ["N", 0.0, 0.8333, 0.1266], ["N", 1.0, 0.3333, 0.1266], ["Ga", 0.1667, 0.6667, 0.169], ["Ga", 0.3333, 1.0, 0.169], ["Ga", 0.1667, 0.1667, 0.169], ["Ga", 0.3333, 0.5, 0.169], ["Ga", 0.5, 0.8333, 0.169], ["Ga", 0.5, 0.3333, 0.169], ["Ga", 0.6667, 0.6667, 0.169], ["Ga", 0.8333, 1.0, 0.169], ["Ga", 0.6667, 0.1667, 0.169], ["Ga", 0.8333, 0.5, 0.169], ["Ga", 0.0, 0.8333, 0.169], ["Ga", 1.0, 0.3333, 0.169], ["N", 0.0, 0.5, 0.1829], ["N", 0.1667, 0.8333, 0.1829], ["N", 0.0, 0.0, 0.1829], ["N", 0.1667, 0.3333, 0.1829], ["N", 0.3333, 0.6667, 0.1829], ["N", 0.3333, 0.1667, 0.1829], ["N", 0.5, 0.5, 0.1829], ["N", 0.6667, 0.8333, 0.1829], ["N", 0.5, 0.0, 0.1829], ["N", 0.6667, 0.3333, 0.1829], ["N", 0.8333, 0.6667, 0.1829], ["N", 0.8333, 0.1667, 0.1829], ["Ga", 0.0, 0.5, 0.2254], ["Ga", 0.1667, 0.8333, 0.2254], ["Ga", 0.0, 0.0, 0.2254], ["Ga", 0.1667, 0.3333, 0.2254], ["Ga", 0.3333, 0.6667, 0.2254], ["Ga", 0.3333, 0.1667, 0.2254], ["Ga", 0.5, 0.5, 0.2254], ["Ga", 0.6667, 0.8333, 0.2254], ["Ga", 0.5, 0.0, 0.2254], ["Ga", 0.6667, 0.3333, 0.2254], ["Ga", 0.8333, 0.6667, 0.2254], ["Ga", 0.8333, 0.1667, 0.2254], ["N", 0.1667, 0.6667, 0.2392], ["N", 0.3333, 1.0, 0.2392], ["N", 0.1667, 0.1667, 0.2392], ["N", 0.3333, 0.5, 0.2392], ["N", 0.5, 0.8333, 0.2392], ["N", 0.5, 0.3333, 0.2392], ["N", 0.6667, 0.6667, 0.2392], ["N", 0.8333, 1.0, 0.2392], ["N", 0.6667, 0.1667, 0.2392], ["N", 0.8333, 0.5, 0.2392], ["N", 0.0, 0.8333, 0.2392], ["N", 1.0, 0.3333, 0.2392], ["H", 0.3333, 1.0, 0.2614], ["H", 0.1667, 0.1667, 0.2614], ["H", 0.3333, 0.5, 0.2614], ["H", 0.5, 0.8333, 0.2614], ["H", 0.6667, 0.6667, 0.2614], ["H", 0.6667, 0.1667, 0.2614], ["H", 0.8333, 0.5, 0.2614], ["H", 0.0, 0.8333, 0.2614], ["H", 1.0, 0.3333, 0.2614], ["Lu", 0.38, 0.9108, 0.6811], ["O", 0.2062, 0.4916, 0.9183], ["Lu", 0.688, 0.2857, 0.7808], ["O", 0.1505, 0.5249, 0.6853], ["Lu", 0.5744, 0.1242, 0.8842], ["B", 0.9743, 0.8536, 0.6634], ["O", 0.6761, 0.5043, 0.7274], ["O", 0.785, 0.1658, 0.6472], ["O", 0.8699, 0.8303, 0.8354], ["O", 0.5405, 0.8431, 0.6927], ["O", 0.8622, 0.9529, 0.7192], ["O", 0.8609, 0.1814, 0.9612], ["O", 0.4971, 0.5134, 0.7814], ["Lu", 0.4192, 0.9527, 0.819], ["O", 0.8988, 0.7241, 0.6488], ["O", 0.5791, 0.6999, 0.8327], ["B", 0.0703, 0.1503, 0.7877], ["O", 0.3267, 0.0642, 0.7988], ["O", 0.6273, 0.8552, 0.7613], ["B", 0.7804, 0.5665, 0.8608], ["O", 0.691, 0.09, 0.9229], ["B", 0.816, 0.1127, 0.9363], ["O", 0.117, 0.8645, 0.779], ["B", 0.2402, 0.9889, 0.7767], ["O", 0.2669, 0.034, 0.7476], ["Lu", 0.7184, 0.9045, 0.8472], ["O", 0.5618, 0.6396, 0.6844], ["O", 0.3237, 0.4626, 0.6785], ["Lu", 0.6528, 0.5038, 0.9245], ["O", 0.563, 0.3001, 0.903], ["O", 0.9717, 0.9715, 0.9605], ["O", 0.1734, 0.8453, 0.9602], ["Lu", 0.0529, 0.5347, 0.8971], ["O", 0.4191, 0.9272, 0.8663], ["O", 0.1005, 0.5156, 0.8509], ["O", 0.188, 0.6221, 0.7537], ["O", 0.7347, 0.7404, 0.9193], ["O", 0.6798, 0.8185, 0.962], ["O", 0.5321, 0.024, 0.6461], ["O", 0.9484, 0.0626, 0.8498], ["O", 0.8551, 0.4264, 0.6981], ["O", 0.6565, 0.8297, 0.6502], ["O", 0.666, 0.5365, 0.8721], ["B", 0.5633, 0.0344, 0.939], ["B", 0.6196, 0.7337, 0.9025], ["O", 0.1977, 0.7922, 0.8932], ["O", 0.8413, 0.3954, 0.7494], ["B", 0.9782, 0.962, 0.8416], ["O", 0.2177, 0.3205, 0.8636], ["O", 0.1025, 0.2811, 0.6478], ["B", 0.2743, 0.8422, 0.8685], ["O", 0.1085, 0.9812, 0.8372], ["Lu", 0.6207, 0.3126, 0.7033], ["B", 0.7419, 0.7546, 0.9495], ["Lu", 0.9604, 0.3291, 0.6731], ["O", 0.2383, 0.3619, 0.9557], ["B", 0.8986, 0.4719, 0.7263], ["Lu", 0.2348, 0.9633, 0.9252], ["O", 0.1258, 0.6118, 0.8033], ["B", 0.5818, 0.7674, 0.6747], ["O", 0.9151, 0.1792, 0.7076], ["B", 0.2595, 0.502, 0.9452], ["O", 0.856, 0.4972, 0.9182], ["O", 0.9763, 0.4895, 0.9597], ["O", 0.3098, 0.5866, 0.825], ["O", 0.0129, 0.0513, 0.7703], ["B", 0.1515, 0.6736, 0.7307], ["B", 0.8527, 0.4547, 0.9467], ["Lu", 0.2777, 0.1968, 0.8381], ["B", 0.4929, 0.3402, 0.654], ["O", 0.9664, 0.4889, 0.645], ["O", 0.6691, 0.0833, 0.7642], ["B", 0.2214, 0.6801, 0.7808], ["O", 0.3861, 0.0936, 0.7026], ["O", 0.4566, 0.0297, 0.9235], ["Lu", 0.4902, 0.6885, 0.7927], ["B", 0.4715, 0.5056, 0.6746], ["O", 0.2318, 0.7766, 0.7123], ["B", 0.6562, 0.1062, 0.6606], ["O", 0.3489, 0.7911, 0.7859], ["O", 0.2157, 0.811, 0.8412], ["O", 0.0986, 0.1185, 0.7119], ["O", 0.8284, 0.2679, 0.8146], ["O", 0.3137, 0.6144, 0.9618], ["Lu", 0.0378, 0.6561, 0.6758], ["B", 0.641, 0.9632, 0.7781], ["Lu", 0.0246, 0.7657, 0.8208], ["O", 0.0946, 0.0484, 0.9157], ["Lu", 0.696, 0.9966, 0.7223], ["O", 0.9005, 0.5945, 0.8522], ["O", 0.3349, 0.6528, 0.6508], ["B", 0.72, 0.1879, 0.8327], ["O", 0.2076, 0.8275, 0.65], ["O", 0.3614, 0.3172, 0.9158], ["O", 0.7198, 0.3849, 0.9593], ["O", 0.4887, 0.448, 0.9593], ["O", 0.647, 0.1262, 0.6898], ["O", 0.6546, 0.4393, 0.7976], ["Lu", 0.0187, 0.9035, 0.7363], ["B", 0.745, 0.6097, 0.7431], ["Lu", 0.2197, 0.2226, 0.6754], ["O", 0.472, 0.3723, 0.6852], ["O", 0.363, 0.2138, 0.6452], ["O", 0.4534, 0.3898, 0.8263], ["O", 0.355, 0.152, 0.879], ["O", 0.9778, 0.3191, 0.8897], ["O", 0.5015, 0.4734, 0.6441], ["B", 0.1828, 0.5759, 0.8275], ["O", 0.5165, 0.2064, 0.7444], ["B", 0.3612, 0.3268, 0.9491], ["O", 0.0076, 0.6146, 0.7253], ["Lu", 0.1285, 0.2685, 0.9061], ["Lu", 0.9953, 0.2808, 0.8461], ["B", 0.5381, 0.4493, 0.8011], ["Lu", 0.4341, 0.5317, 0.8574], ["B", 0.9625, 0.0889, 0.7129], ["O", 0.5584, 0.9927, 0.9659], ["O", 0.7422, 0.1268, 0.8567], ["O", 0.9024, 0.0744, 0.9217], ["O", 0.129, 0.2435, 0.8071], ["B", 0.9867, 0.0234, 0.9338], ["O", 0.0239, 0.9833, 0.6504], ["O", 0.7882, 0.6694, 0.9612], ["B", 0.3921, 0.1131, 0.7322], ["O", 0.6404, 0.8468, 0.8881], ["O", 0.5876, 0.168, 0.8284], ["O", 0.5082, 0.6025, 0.9013], ["B", 0.425, 0.2564, 0.8991], ["O", 0.3266, 0.1919, 0.96], ["O", 0.6167, 0.3321, 0.6499], ["O", 0.8342, 0.7214, 0.7554], ["O", 0.0097, 0.8374, 0.691], ["B", 0.268, 0.5491, 0.6713], ["O", 0.6129, 0.9416, 0.8078]]}, "definitions": "The barrier for holes is the channel's valence edge less the insulator's, and that for electrons is the insulator's conduction edge less the channel's. By our own rule, the glass's valence edge passes over one filled level for every 20 anions, which in oxides usually puts it 0.2 to 0.7 eV under the highest, and with nitrogen can put it further. Its conduction edge passes over up to as many empty levels that are spread over fewer than ten atoms.", "run_times": ["r²SCAN and HSE06 on the channel's crystal (4 atoms): 11 s on 16 vCPUs (Intel Xeon).", "melt, quench and vibrations of the glass with PET-MAD, 6 runs (120 atoms): 993 to 2,973 s each on 4 vCPUs (AMD EPYC, Intel Xeon).", "r²SCAN relaxation of the glass in the DFT code, 6 runs (120 atoms): 394 to 1,759 s each on 16 vCPUs (Intel Xeon).", "levels of the glass in the DFT code, once with HSE06 and twice with dielectric-dependent PBE0, 6 runs (120 atoms): 572 to 1,559 s each on 16 vCPUs (Intel Xeon).", "melt and quench of the insulator on the channel with PET-MAD, 10 runs (302 atoms): 562 to 1,862 s each on 16 vCPUs (AMD EPYC, Intel Xeon).", "r²SCAN relaxation of the stack in the DFT code, 10 runs (392 atoms): 694 to 1,158 s each on 16 vCPUs (Intel Xeon)."]}